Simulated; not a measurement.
{"formula": "AlCr4S8", "space_group": "F-43m", "property": "magnetocrystalline anisotropy and orbital moments", "method": {"name": "r²SCAN with spin–orbit coupling, by second variation with a local stand-in for r²SCAN's exchange–correlation kernel in the spins' response", "program": "dft", "known_error": "We haven't tested its orbital moments against measurements."}, "notes": ["These values belong to the calculated collinear order, which may well not be the real one, and another order would have others.", "Orbital moments are means over a site's atoms, within atomic spheres, in second variation, and positive where parallel to the atom's spin.", "The finest k-mesh has 216 points, with 136 empty bands and a smearing of 0.1 eV.", "An element's sites are numbered as they come in the structure.", "The remaining notes are on the crystal's structure and ground state.", "Without a U, r²SCAN can turn an insulating sulfide or selenide with moments into a metal, as r²SCAN did GaV₄S₈ in our tests, though most such metals had no gap in HSE06 either.", "r²SCAN can give a metal moments that are too large, or that the real one lacks, and can choose the wrong order."], "structure": {"cell": {"a": 9.875}, "sites": [["Al", "4a", 0, 0, 0], ["Cr", "16e", 0.3823, 0.3823, 0.3823], ["S", "16e", 0.1329, 0.1329, 0.1329], ["S", "16e", 0.6188, 0.6188, 0.6188]], "relaxed_in": "r²SCAN", "starting_structure": "a calculated one from the Alexandria database"}, "values": {"anisotropy_constant_MJ_per_m3": null, "spin_magnetisation_T": 0.53, "orbital_moments_μB": {"spins along a": {"Cr": -0.025, "S2": 0.004}}}, "ground_state": {"method": "r²SCAN", "program": "dft", "energy_above_hull_meV_per_atom": 21, "magnetic_order": "ferromagnetic"}, "notes_on_the_results": {"notes": ["Spin–orbit coupling is added to the collinear state by second variation. In r²SCAN the spin moments within atomic spheres are Cr 2.65, S1 −0.07, S2 −0.14 μB.", "The crystal and its order are cubic, so to second order in the coupling no direction is favoured. The fourth-order constant that is left isn't calculated. In a metal it is usually some hundredths of a MJ/m³, but can be much more where an atom has a large orbital moment.", "The remaining notes are on the crystal's structure and ground state.", "The ground state's Fermi level lies less than 0.1 eV below a gap of about 1.1 eV, with 1 hole between them for every 13 atoms."]}, "run_times": {"this_property": ["r²SCAN single point with force-theorem magnetic anisotropy (13 atoms, 6×6×6 k-mesh, spin-polarised): 2.0 min on 4 vCPUs (AMD EPYC)."]}}